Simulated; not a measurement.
{"series": "β-Hydride elimination from X in ZnHX, in the gas", "what_changes": "the ligand X", "about": "These values are gathered from the members' own records, and the series may have further members that aren't given here. A pair of members is compared in the methods that have both. The methods disagree on it if two put it in opposite orders, each by more than any stated margin, and it's otherwise too close to tell if one is within that margin. Signs are counted likewise. A percentage is null where the mean size is within the margin. Agreement between methods doesn't show that they're right.", "quantities": [{"quantity": "the reaction's enthalpy at 298 K, in kJ/mol", "methods_and_checks": ["Single points, in Gaussian bases, on PBE0-D3(BJ) structures, with shared vibrational and spin–orbit terms. CCSD(T) is in a triple-zeta basis, with MP2's correction to quadruple zeta. A member may never have been made. The check that follows covers only the members that are marked as within it. On 16 measured enthalpies of reductive elimination (of H2, CH4, SiH4 or a halogen, mostly from groups 13 and 14), ωB97M-V is off by a mean of 11 kJ/mol (3.7%), and passes the marks that were set beforehand."], "members": [{"member": "ZnHEt (X = Et)", "ωB97M-V": 101.4, "PBE0-D3(BJ)": 117.3, "r²SCAN-D4": 110.0, "ωB97M(2)": 106.3, "CCSD(T)": 109.1}, {"member": "ZnH(nPr) (X = nPr, propyl)", "ωB97M-V": 91.6, "PBE0-D3(BJ)": 104.8, "r²SCAN-D4": 97.7, "ωB97M(2)": 97.4, "CCSD(T)": 102.4}, {"member": "ZnH(iPr) (X = iPr, isopropyl)", "ωB97M-V": 80.0, "PBE0-D3(BJ)": 93.9, "r²SCAN-D4": 86.9, "ωB97M(2)": 86.3, "CCSD(T)": 91.1}, {"member": "ZnH(iBu) (X = iBu, isobutyl)", "ωB97M-V": 86.8, "PBE0-D3(BJ)": 97.5, "r²SCAN-D4": 90.9, "ωB97M(2)": 93.7, "CCSD(T)": 100.8}, {"member": "ZnH(tBu) (X = tBu, tert-butyl)", "ωB97M-V": 67.3, "PBE0-D3(BJ)": 79.1, "r²SCAN-D4": 73.1, "ωB97M(2)": 75.0, "CCSD(T)": 81.8}, {"member": "ZnH(vinyl) (X = vinyl, vinyl)", "ωB97M-V": 160.8, "PBE0-D3(BJ)": 181.7, "r²SCAN-D4": 173.9, "ωB97M(2)": 160.4, "CCSD(T)": 164.4}, {"member": "ZnH(NMe2) (X = NMe2, dimethylamido)", "ωB97M-V": 102.5, "PBE0-D3(BJ)": 115.6, "r²SCAN-D4": 112.3, "ωB97M(2)": 109.9, "CCSD(T)": 112.5}, {"member": "ZnH(NEtMe) (X = NEtMe, ethylmethylamido)", "ωB97M-V": 88.8, "PBE0-D3(BJ)": 99.5, "r²SCAN-D4": 96.7, "ωB97M(2)": 97.1, "CCSD(T)": 103.4}, {"member": "ZnH(NEt2) (X = NEt2, diethylamido)", "ωB97M-V": 94.2, "PBE0-D3(BJ)": 104.9, "r²SCAN-D4": 103.4, "ωB97M(2)": 102.5, "CCSD(T)": 110.5}, {"member": "ZnH(NiPr2) (X = NiPr2, diisopropylamido)", "ωB97M-V": 92.0, "PBE0-D3(BJ)": 100.7, "r²SCAN-D4": 98.6, "ωB97M(2)": 102.3, "CCSD(T)": 113.6}, {"member": "ZnH(OMe) (X = OMe, methoxo)", "ωB97M-V": 122.5, "PBE0-D3(BJ)": 134.0, "r²SCAN-D4": 135.0, "ωB97M(2)": 126.6, "CCSD(T)": 129.5}, {"member": "ZnH(OEt) (X = OEt, ethoxo)", "ωB97M-V": 101.1, "PBE0-D3(BJ)": 110.0, "r²SCAN-D4": 110.7, "ωB97M(2)": 107.0, "CCSD(T)": 113.9}, {"member": "ZnH(OiPr) (X = OiPr, isopropoxo)", "ωB97M-V": 89.0, "PBE0-D3(BJ)": 96.1, "r²SCAN-D4": 96.5, "ωB97M(2)": 96.9, "CCSD(T)": 106.1}], "agreement": {"margin": 4.0, "all methods": {"on_each_member's_sign": {"agree": 13, "disagree": 0}, "on_each_pair's_order": {"agree": 54, "disagree": 3, "too_close_to_tell": 21}}, "PBE0-D3(BJ) against ωB97M-V": {"on_each_member's_sign": {"agree": 13, "disagree": 0}, "on_each_pair's_order": {"agree": 62, "disagree": 0, "too_close_to_tell": 16}, "mean_difference": 12.1, "mean_absolute_difference_as_percent_of_the_mean_size": 12.3, "mean_absolute_difference_in_changes_between_members_as_percent_of_their_mean_size": 16.9}, "r²SCAN-D4 against ωB97M-V": {"on_each_member's_sign": {"agree": 13, "disagree": 0}, "on_each_pair's_order": {"agree": 64, "disagree": 0, "too_close_to_tell": 14}, "mean_difference": 8.28, "mean_absolute_difference_as_percent_of_the_mean_size": 8.4, "mean_absolute_difference_in_changes_between_members_as_percent_of_their_mean_size": 13.0}, "ωB97M(2) against ωB97M-V": {"on_each_member's_sign": {"agree": 13, "disagree": 0}, "on_each_pair's_order": {"agree": 62, "disagree": 0, "too_close_to_tell": 16}, "mean_difference": 6.42, "mean_absolute_difference_as_percent_of_the_mean_size": 6.6, "mean_absolute_difference_in_changes_between_members_as_percent_of_their_mean_size": 12.2}, "CCSD(T) against ωB97M-V": {"on_each_member's_sign": {"agree": 13, "disagree": 0}, "on_each_pair's_order": {"agree": 57, "disagree": 1, "too_close_to_tell": 20}, "mean_difference": 12.4, "mean_absolute_difference_as_percent_of_the_mean_size": 12.6, "mean_absolute_difference_in_changes_between_members_as_percent_of_their_mean_size": 24.1}}}, {"quantity": "the saddle point's enthalpy over the separate reactants at 298 K, in kJ/mol", "methods_and_checks": ["Single points, in Gaussian bases, on PBE0-D3(BJ) structures, with shared vibrational and spin–orbit terms. CCSD(T) is in a triple-zeta basis, with MP2's correction to quadruple zeta. A member may never have been made. The check that follows covers only the members that are marked as within it. A check on 9 measured activation energies (of β-hydride elimination from alkyls of B, Al and Ga, and of the decay of SiH4, Si2H6 and GeH4) missed its marks, as only 5 gave a saddle in PBE0. With ωB97M-V added for such saddles, 9 of the same cases give one, and ωB97M-V is off by a mean of 10 kJ/mol (6.3%), and most on Si2H6, whose saddle lies under its products. Its changes between like molecules are 83% off, and too few are clear for a verdict."], "members": [{"member": "ZnHEt (X = Et)", "ωB97M-V": 184.7, "PBE0-D3(BJ)": 181.2, "r²SCAN-D4": 166.1, "ωB97M(2)": 186.5, "CCSD(T)": 183.0}, {"member": "ZnH(nPr) (X = nPr, propyl)", "ωB97M-V": 175.1, "PBE0-D3(BJ)": 171.2, "r²SCAN-D4": 156.2, "ωB97M(2)": 176.4, "CCSD(T)": 173.3}, {"member": "ZnH(iPr) (X = iPr, isopropyl)", "ωB97M-V": 183.9, "PBE0-D3(BJ)": 179.1, "r²SCAN-D4": 165.0, "ωB97M(2)": 185.8, "CCSD(T)": 181.8}, {"member": "ZnH(iBu) (X = iBu, isobutyl)", "ωB97M-V": 168.4, "PBE0-D3(BJ)": 164.3, "r²SCAN-D4": 149.2, "ωB97M(2)": 169.4, "CCSD(T)": 166.9}, {"member": "ZnH(tBu) (X = tBu, tert-butyl)", "ωB97M-V": 187.5, "PBE0-D3(BJ)": 181.1, "r²SCAN-D4": 168.2, "ωB97M(2)": 189.7, "CCSD(T)": 185.7}, {"member": "ZnH(vinyl) (X = vinyl, vinyl)", "ωB97M-V": 228.3, "PBE0-D3(BJ)": 229.6, "r²SCAN-D4": 210.8, "ωB97M(2)": 229.0, "CCSD(T)": 228.2}, {"member": "ZnH(NMe2) (X = NMe2, dimethylamido)", "ωB97M-V": 173.3, "PBE0-D3(BJ)": 169.9, "r²SCAN-D4": 157.5, "ωB97M(2)": 176.3, "CCSD(T)": 168.6}, {"member": "ZnH(NEtMe) (X = NEtMe, ethylmethylamido)", "ωB97M-V": 163.9, "PBE0-D3(BJ)": 160.9, "r²SCAN-D4": 148.9, "ωB97M(2)": 166.5, "CCSD(T)": 160.0}, {"member": "ZnH(NEt2) (X = NEt2, diethylamido)", "ωB97M-V": 166.4, "PBE0-D3(BJ)": 163.5, "r²SCAN-D4": 152.5, "ωB97M(2)": 168.7, "CCSD(T)": 163.2}, {"member": "ZnH(NiPr2) (X = NiPr2, diisopropylamido)", "ωB97M-V": 159.4, "PBE0-D3(BJ)": 156.7, "r²SCAN-D4": 144.9, "ωB97M(2)": 162.4, "CCSD(T)": 157.5}, {"member": "ZnH(OMe) (X = OMe, methoxo)", "ωB97M-V": 152.4, "PBE0-D3(BJ)": 150.0, "r²SCAN-D4": 139.8, "ωB97M(2)": 156.3, "CCSD(T)": 152.6}, {"member": "ZnH(OEt) (X = OEt, ethoxo)", "ωB97M-V": 138.7, "PBE0-D3(BJ)": 135.5, "r²SCAN-D4": 125.5, "ωB97M(2)": 142.6, "CCSD(T)": 139.8}, {"member": "ZnH(OiPr) (X = OiPr, isopropoxo)", "ωB97M-V": 129.5, "PBE0-D3(BJ)": 126.1, "r²SCAN-D4": 115.7, "ωB97M(2)": 133.5, "CCSD(T)": 131.0}], "agreement": {"margin": 4.0, "all methods": {"on_each_member's_sign": {"agree": 13, "disagree": 0}, "on_each_pair's_order": {"agree": 68, "disagree": 0, "too_close_to_tell": 10}}, "PBE0-D3(BJ) against ωB97M-V": {"on_each_member's_sign": {"agree": 13, "disagree": 0}, "on_each_pair's_order": {"agree": 71, "disagree": 0, "too_close_to_tell": 7}, "mean_difference": -3.26, "mean_absolute_difference_as_percent_of_the_mean_size": 2.0, "mean_absolute_difference_in_changes_between_members_as_percent_of_their_mean_size": 6.4}, "r²SCAN-D4 against ωB97M-V": {"on_each_member's_sign": {"agree": 13, "disagree": 0}, "on_each_pair's_order": {"agree": 69, "disagree": 0, "too_close_to_tell": 9}, "mean_difference": -16.2, "mean_absolute_difference_as_percent_of_the_mean_size": 9.6, "mean_absolute_difference_in_changes_between_members_as_percent_of_their_mean_size": 10.9}, "ωB97M(2) against ωB97M-V": {"on_each_member's_sign": {"agree": 13, "disagree": 0}, "on_each_pair's_order": {"agree": 71, "disagree": 0, "too_close_to_tell": 7}, "mean_difference": 2.43, "mean_absolute_difference_as_percent_of_the_mean_size": 1.4, "mean_absolute_difference_in_changes_between_members_as_percent_of_their_mean_size": 4.8}, "CCSD(T) against ωB97M-V": {"on_each_member's_sign": {"agree": 13, "disagree": 0}, "on_each_pair's_order": {"agree": 70, "disagree": 0, "too_close_to_tell": 8}, "mean_difference": -1.53, "mean_absolute_difference_as_percent_of_the_mean_size": 1.2, "mean_absolute_difference_in_changes_between_members_as_percent_of_their_mean_size": 7.7}}}]}